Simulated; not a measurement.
{"formula": "Ca2La3Sn4", "space_group": "P2_1/c", "property": "Mössbauer parameters", "of": {"nucleus": "119Sn"}, "method": {"name": "r²SCAN", "program": "dft", "known_error": "In our tests its isomer shifts missed 27 measured ones by 0.12 mm/s on average, and its splittings were typically a quarter off, and too large for tin(II)."}, "notes": ["The parameters are for atoms at rest. Velocities are for the γ ray of 23.87 keV. The splitting has the sign of eQVzz, for the excited level's tabulated quadrupole moment Q of −132 mb (Stone, IAEA, INDC(NDS)-0833, 2021). A site's number counts its element's sites in the structure's order.", "The hyperfine field rests on the calculated magnetic order, leaves out its orbital and dipolar parts, and isn't given as a value. At Sb in Pd₂MnSb it was 15% too large (Phys. Rev. C 13, OSTI 7362589).", "The isomer shift is against CaSnO₃ or SnO₂, from the density at the nucleus by a straight line that is fitted to the measured shifts of 27 sites. How well it ranks similar crystals hasn't been tested.", "Spin–orbit coupling is left out, which can move the gradients at and beside Sn. In our tests it moved some heavy elements' by next to nothing, and Bi's in Bi₂Se₃ by over half.", "The gradients are those of the magnetic state, whose order, uneven filling of the orbitals or slight distortion can give a site a gradient or an asymmetry that the structure's symmetry forbids.", "Where the asymmetry is near 1, the signs and Vzz's axis say little.", "The remaining notes are on the crystal's structure and ground state.", "r²SCAN can give a metal moments that are too large, or that the real one lacks, and can choose the wrong order."], "caution": "The crystal's structure or ground state is in some doubt; see the notes after the results.", "structure": {"cell": {"a": 8.625, "b": 8.768, "c": 8.284, "beta": 105.74}, "sites": [["Ca", "4e", 0.3029, 0.1915, 0.4185], ["La", "2a", 0, 0, 0], ["La", "4e", 0.2586, 0.6707, 0.2467], ["Sn", "4e", 0.0076, 0.1263, 0.6247], ["Sn", "4e", 0.4124, 0.529, 0.6337]], "relaxed_in": "r²SCAN", "starting_structure": "a guess, made by putting other elements into a known structure and scaling its cell"}, "values": {"sites": {"Sn1": {"isomer_shift_mm_per_s": 1.92, "quadrupole_splitting_mm_per_s": -1.66, "Vzz_1e21_V_per_m2": 18.1, "asymmetry": 0.82, "Vzz_axis": "towards a neighbouring Sn", "contact_hyperfine_field_T": null}, "Sn2": {"isomer_shift_mm_per_s": 1.97, "quadrupole_splitting_mm_per_s": -1.73, "Vzz_1e21_V_per_m2": 19.9, "asymmetry": 0.53, "Vzz_axis": "towards a neighbouring Sn", "contact_hyperfine_field_T": null}}, "mean_isomer_shift_mm_per_s": 1.95}, "ground_state": {"method": "r²SCAN", "program": "dft", "energy_above_hull_meV_per_atom": 94, "magnetic_order": "ferromagnetic", "kind_of_order_is_decided_in_this_method": false}, "notes_on_the_results": {"notes": ["At Sn1 the calculation gives a contact hyperfine field of −0.2 T, counted as positive along the crystal's net spin moment.", "At Sn2 the calculation gives a contact hyperfine field of zero.", "By Löwdin's projections, Sn1's valence shell holds 1.40 s and 3.18 p electrons, of which the p orbital along the axis of Vzz holds 0.89 electrons, and the two across it 1.14 each on average; Sn2's valence shell holds 1.43 s and 3.22 p electrons, of which the p orbital along the axis of Vzz holds 0.88 electrons, and the two across it 1.17 each on average. These counts move charge from anions to cations, so they compare only between sites with like neighbours, and to about 0.03 electron. In our tests such counts followed large changes of a gradient, but not always those of about 10%. In a few test crystals an s electron was worth about +3.6 mm/s of shift, and a p electron −0.4.", "The remaining notes are on the crystal's structure and ground state.", "The magnetic order is undecided, since a rougher run with opposed spins, which are slight within the atomic spheres, ended near or below parallel spins and wasn't followed up."]}, "run_times": {"this_property": ["r²SCAN single point with electric field gradients, 2 runs (18 atoms, spin-polarised): 2.8 min (144 k-points) and 3.7 min (336 k-points) on 16 vCPUs.", "r²SCAN single point (18 atoms, 144 k-points, spin-polarised): 2.4 min on 16 vCPUs (AMD EPYC).", "Together these used 2.3 vCPU-hours."]}}